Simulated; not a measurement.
{"step": "CH2N* → HCN* + H*", "covered_by": "N*, 16 in the cell, or 11.8 a nm²", "face": "Mo₃Si(110)", "about": "Part of a network of reactions for the thermal atomic layer deposition of Mo3Si on itself. The slab was cut from the crystal at rev-vdW-DF2's lattice (a = 4.891 Å), and is 6.7 Å thick, with its lowest 44% of atoms held and Si outermost. In rev-vdW-DF2 it had the lowest surface energy of 15 endings of 5 low-index faces that aren't polar, each in its smallest cell, at chemical potentials midway between those of the film's equilibria with its two neighbouring solids. In rev-vdW-DF2's tests of this slab with Cl, CO and an adatom, a finer k-mesh than the energies' moved an energy of adsorption by up to 0.008 eV (0.5%), a wider cell (where the site was the same) by 0.005 eV (0.3%), and more held layers by 0.05 eV (3.1%), where the percentages are of those energies' mean size.", "method": "Plane-wave PAW DFT in our DFT code. rev-vdW-DF2 made the structures and vibrations, from starts that learned potentials proposed, and r²SCAN+rVV10, optB88-vdW and RPBE are single points on those structures. optB88-vdW is close kin to rev-vdW-DF2, so their agreement shows little. RPBE has no dispersion, so it binds large fragments too weakly, to the slab and to each other. A star marks what is adsorbed. Energies are electronic, with no zero-point energy unless they say so. PET-MAD ran with D3 dispersion. The slab is Mo48Si24, with its lowest 32 atoms held, in a cell of 1.35 nm² by 25 Å, with a dipole correction. Its k-mesh is 2×2 shifted for structures and 3×3 shifted for energies, which are extrapolated from a Gaussian smearing of 0.2 eV. Each energy had a search for lower electronic states. rev-vdW-DF2's also tested for a magnet, and the other methods have spin only where it found one. In a bond or a structure the slab's atoms are marked (s) and the layer's (l), and z is from the slab's highest atom under the layer alone. Atoms count as bonded within 1.22 times the sum of their covalent radii plus 0.1 Å, and hollows of different stacking aren't told apart. Wavenumbers are with the slab held still, so by the reduced mass the stretch of a bond to one of its atoms is too low, by up to about half where that atom is much the lighter. The layer is held still too, so the stretch of a heavy atom's bond to one of its light atoms can be several times too low. The layer's copies are spectators, and whatever the equation names is added to them. Every structure has that same count, which stay whole on the slab but are arranged anew, and its energy is taken against the layer alone, as its own search arranged it, which needn't be the lowest way. What is added can squeeze the spectators into the rest of a small cell, which can cost more than on a wide face at this coverage. Only a metal atom that is added, bare or in a complex, may bond to spectators, and not if one of its ligands is their like. Any other bond to one counts as another species, and so as another step. Whether such a layer would form, or last at a process's temperature, isn't tested here. Each reactant and product is at its lowest found, in a cell of its own with the whole layer.", "the_layer_alone_in_rev-vdW-DF2": {"copies_by_their_bonds": {"N to 2 Mo and 2 Si": 7, "N to 2 Mo and 1 Si": 3, "N to 4 Mo": 2, "N to 1 Mo and 1 Si": 2, "N to 3 Mo and 1 Si": 2}, "copies_under_a_slab_atom": 1, "it_rebuilds_the_face": "It moves atoms of the slab by up to about 1.5 Å."}, "search": "The learned potential PET-MAD began 18 scans and 40 guesses with the bonds half made, tried tops in 112 further arrangements of the spectators, and refined the lowest. DFT tried 1 of its lowest paths, and a lower one may exist. Moves between sites, of the spectators too, are taken to be faster than the step.", "known_errors": ["Against 15 barriers of small molecules on Ru, Rh, Ir and NiAl, derived from measurements (three are those of functionals that match molecular beams, one of them RPBE), the mean absolute error was 0.41 eV (46% of the mean size) in rev-vdW-DF2, 0.50 (55%) in r²SCAN+rVV10, 0.35 (39%) in optB88-vdW and 0.16 (18%) in RPBE. On average rev-vdW-DF2 put the 7 from the gas 0.56 eV (77%) too low, the 5 splittings on the surface 0.29 eV (31%) too low and the 3 recombinations 0.28 eV (22%) too high. In rev-vdW-DF2, 29 differences between them of over 0.2 eV (0.87 on average) were 58% off, and 86% had the right sign. So rev-vdW-DF2 missed our pass mark (0.2 eV and 25%, with differences under 50% off and 85% right in sign). RPBE met it. Trends between faces are barely tested. No measured case had a halogen, a precursor or a large ligand, or was on Mo or a silicide.", "That check is of clean faces. Among spectators only two values were checked, water's binding among O on Ru and CO's barrier to burning among O on Rh (with 0.44 of a layer, against the measured 0.5), and the mean absolute error was 0.18 eV (20% of the mean size) in rev-vdW-DF2, 0.33 (37%) in r²SCAN+rVV10, 0.18 (21%) in optB88-vdW and 0.27 (30%) in RPBE. These are too few for a pass.", "A lower arrangement may exist. A fragment that is no step's reactant has seldom had such a start.", "Of 161 random states and tops on covered faces, a search twice as long from another seed found one lower by over 0.1 eV for 29 (18%), by 1.12 eV at most, and only a higher one for 25. It found one for 1 of the 2 that had none.", "In 14 random cases with no spin in the narrower cells, VASP's r²SCAN+rVV10 gave the saddles' heights over their two ends within 0.008 eV of this program's on average (1.0% of their mean size), and 0.04 eV at worst."], "outcome": "The top is a saddle that was converged on DFT's forces, with a negative curvature along its mode. DFT relaxations from its two sides gave the structures before and after it. Those could stop at 0.05 eV/Å, so either may be a shelf and no true minimum.", "top_above_the_reactants_eV": {"covered": {"rev-vdW-DF2": 1.42, "r²SCAN+rVV10": 1.46, "optB88-vdW": 1.51, "RPBE": 1.62, "range": "0.20 eV, 13% of their mean size (0.09 eV without RPBE)"}, "clean": {"rev-vdW-DF2": 1.15, "r²SCAN+rVV10": 1.17, "optB88-vdW": 1.25, "RPBE": 1.22}}, "top_above_the_products_eV": {"covered": {"rev-vdW-DF2": 1.59, "r²SCAN+rVV10": 2.06, "optB88-vdW": 1.61, "RPBE": 1.41, "range": "0.65 eV, 39% of their mean size (0.47 eV without RPBE)"}, "clean": {"rev-vdW-DF2": 0.55, "r²SCAN+rVV10": 0.58, "optB88-vdW": 0.53, "RPBE": 0.4}}, "reaction_energy_eV": {"covered": {"rev-vdW-DF2": -0.17, "r²SCAN+rVV10": -0.6, "optB88-vdW": -0.1, "RPBE": 0.21, "range": "0.81 eV, 300% of their mean size (0.50 eV without RPBE)", "signs": "differ, but only by RPBE's"}, "clean": {"rev-vdW-DF2": 0.6, "r²SCAN+rVV10": 0.6, "optB88-vdW": 0.71, "RPBE": 0.82}}, "rise_of_the_top_from_the_clean_face_eV": {"rev-vdW-DF2": 0.17, "r²SCAN+rVV10": 0.06, "optB88-vdW": 0.0, "RPBE": 0.08, "range": "0.17 eV, of values near zero (0.17 eV without RPBE)", "signs": "too near zero to tell"}, "rates": {"about": "By transition-state theory, at kT/h over the highest in free energy of the top and the two sides, with no tunnelling, diffusion or count of equivalent paths. Where two fragments meet, a constant is per site, and is to be multiplied by both coverages. The adsorbate's atoms vibrate harmonically on a rigid slab, with imaginary modes and those under 50 cm⁻¹ raised to that, which understates the entropy of what is loosely bound. They leave out the layer's own vibrations and the entropy of its arrangements.", "°C": [200, 300, 400], "forward": {"rev-vdW-DF2_zero_point_change_to_the_top_eV": -0.16, "rev-vdW-DF2_prefactor_over_the_top_at_300_°C_per_s": "5.4e+12", "log10_rate_constant_per_s": {"rev-vdW-DF2": [-0.8, 1.7, 3.4], "r²SCAN+rVV10": [-1.2, 1.3, 3.1], "optB88-vdW": [-1.8, 0.8, 2.7], "RPBE": [-2.9, -0.1, 1.9], "range": [2.1, 1.8, 1.5], "range_without_RPBE": [1.0, 0.9, 0.7]}}, "backward": {"rev-vdW-DF2_zero_point_change_to_the_top_eV": -0.11, "rev-vdW-DF2_prefactor_over_the_top_at_300_°C_per_s": "1.8e+14", "log10_rate_constant_per_s": {"rev-vdW-DF2": [-1.7, 1.2, 3.3], "r²SCAN+rVV10": [-6.7, -2.9, -0.3], "optB88-vdW": [-1.9, 1.1, 3.1], "RPBE": [0.3, 2.8, 4.7], "range": [7.0, 5.7, 5.0], "range_without_RPBE": [5.0, 4.1, 3.6]}}}, "in_rev-vdW-DF2": {"apart": {"CH2N*": "N to 1 Si", "HCN*": "C to 1 Mo and 1 Si; N to 3 Mo", "H*": "H to 1 Si"}, "along_the_path": {"before": {"eV_against_the_top_on_the_structures_mesh": -0.94, "parting_C1–H2_Å": 1.11, "bonded": "N to 1 Si"}, "top": {"eV_against_the_top_on_the_structures_mesh": 0.0, "parting_C1–H2_Å": 1.95, "bonded": "H to 1 Si; N to 1 Si"}, "after": {"eV_against_the_top_on_the_structures_mesh": -0.32, "parting_C1–H2_Å": 3.37, "bonded": "H to 1 Si; N to 1 Si"}}, "at_the_top": {"bonds_to_the_slab_Å": {"H2–Si(s)": [1.55], "N4–Si(s)": [1.91]}, "own_bonds_Å": {"C1–H3": 1.08, "C1–N4": 1.17}, "bader_charge_e": -0.78, "bader_charges_e": {"C1": 0.95, "H2": -0.58, "H3": 0.23, "N4": -1.39}, "work_function_eV": {"the_layer_alone": 4.89, "with_it": 4.19}, "wavenumbers_cm-1": "208i 86 159 209 268 491 632 758 807 1691 1982 3253", "to_the_nearest_spectators_Å": ["H2–N(l) 2.59", "H2–N(l) 2.73", "N4–N(l) 2.73"], "structure_Å": "C1 0.00 0.00 2.08; H2 -1.43 -0.79 1.01; H3 -0.67 0.39 2.83; N4 1.01 -0.19 1.51; Si(s) -2.01 -0.74 -0.42; Si(s) 1.65 -0.70 -0.21; N(l) -3.05 0.69 -0.35; N(l) -2.80 -2.25 -0.84; N(l) 0.87 0.60 -1.10"}}, "doubts": ["Some of these results are doubtful; see the notes after them."], "notes_on_the_results": {"doubts": ["CH2N*, with the layer, moves an atom of the slab by about 1.49 Å, so it doesn't simply lie on the face as that was cut.", "HCN*, with the layer, moves an atom of the slab by about 1.6 Å, so it doesn't simply lie on the face as that was cut.", "H*, with the layer, moves an atom of the slab by about 1.46 Å, so it doesn't simply lie on the face as that was cut.", "The top, with the layer, moves an atom of the slab by about 1.58 Å, so it doesn't simply lie on the face as that was cut."]}, "run_times": ["a search for a fragment's layers with the learned potential PET-MAD (100 atoms): 3,204 s on 16 vCPUs (AMD EPYC).", "anneals by molecular dynamics, and relaxations with a learned potential, and not DFT (88 atoms): 120 s on one shared H100.", "relaxations with a learned potential, and not DFT (88 atoms): 2 s on one shared H100.", "rev-vdW-DF2 relaxation of a slab in our DFT code, 5 runs (88 atoms): 122 to 238 s each on 16 vCPUs (AMD EPYC, Intel Xeon).", "rev-vdW-DF2 single point on a slab in our DFT code, with a search for lower electronic states, 6 runs (88 to 92 atoms): 23 to 667 s each on 16 vCPUs (AMD EPYC, Intel Xeon).", "a search for a fragment's poses with the learned potential PET-MAD (76 atoms): 127 s on 16 vCPUs (Intel Xeon).", "a search for a step's saddles with the learned potential PET-MAD, 2 runs (76 to 92 atoms): 852 to 2,010 s each on 16 vCPUs (AMD EPYC, Intel Xeon).", "a search for a fragment's poses among spectators with the learned potential PET-MAD (92 atoms): 891 s on 16 vCPUs (AMD EPYC).", "rev-vdW-DF2 search for a saddle and its ends in our DFT code, with the learned potential PET-MAD choosing the steps (92 atoms): 575 s on 16 vCPUs (AMD EPYC).", "r²SCAN+rVV10 single point on a slab in our DFT code, with a search for lower electronic states, 3 runs (88 to 92 atoms): 415 to 718 s each on 16 vCPUs (Intel Xeon).", "optB88-vdW single point on a slab in our DFT code, with a search for lower electronic states, 3 runs (88 to 92 atoms): 61 to 202 s each on 16 vCPUs (AMD EPYC, Intel Xeon).", "RPBE single point on a slab in our DFT code, with a search for lower electronic states, 3 runs (88 to 92 atoms): 54 to 96 s each on 16 vCPUs (AMD EPYC, Intel Xeon).", "rev-vdW-DF2 force constants of an adsorbate by finite differences in our DFT code (92 atoms): 545 s on 16 vCPUs (AMD EPYC)."]}